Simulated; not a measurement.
{"formula": "YCo2Al10", "space_group": "Cmcm", "property": "orbital make-up of the electronic states", "method": {"name": "r²SCAN, with Löwdin's projections of the states", "program": "our DFT code", "known_error": "In our tests on 61 crystals, our DFT code and VASP agreed within 0.05 eV on a centre and 1 point on a share nine times in ten, but another choice of orbitals often changes a share by 10 to 60% of itself, and typically moves a centre by 0.1 eV, or by 0.3 for an early metal's d and 0.7 for a metal's p."}, "notes": ["Our DFT code projects the states on free atoms' orbitals, made orthogonal by Löwdin's method, and our own script averages over energy, so counts and shares are approximate.", "A shell's centre is the mean energy of the middle 80% of its filled states, over all its element's atoms, and its marks are the means around their 10% and 90% points. Its count includes its share of the bonds, so a formally empty shell has one too.", "Energies are from the Fermi level, and states are counted down to −12 eV, or −17 for Y 4d and Al 3p. A shell may have gaps between its marks, so its centre is a mean and needn't be a level. Weight in a distant band can pull a mark far out, and the centre too.", "Densities of states are of both spins, and are converged to about 5%, except beside narrow peaks and in dips. Those at the Fermi level are averaged over about 0.1 eV, so beside a steep edge they take in its tail.", "The rest of the states lies in shells that aren't named, such as most elements' outer s, or in no orbital, as between the atoms. Most metals' empty p shells aren't projected on, so their neighbours' counts and shares take in part of that weight.", "The d shell of Y is wide enough to take in part of the neighbours' states, so its weight in the filled states and at the Fermi level can be too high.", "The remaining notes are on the crystal's structure and ground state.", "r²SCAN puts the magnetic metals Cr, Fe and Co too low in energy beside many of their compounds, so one that has been made can seem unstable, most of all where that element is among its competing phases."], "structure": {"cell": {"a": 8.825, "b": 10.083, "c": 8.897}, "sites": [["Y", "4c", 0, 0.1255, 0.25], ["Co", "8d", 0.25, 0.25, 0], ["Al", "8e", 0.2252, 0, 0], ["Al", "8f", 0, 0.1577, 0.5983], ["Al", "8f", 0, 0.3765, 0.052], ["Al", "8g", 0.149, 0.6269, 0.25], ["Al", "8g", 0.2298, 0.3625, 0.25]], "relaxed_in": "r²SCAN", "starting_structure": "a guess, made by putting other elements into another crystal's structure, and relaxing or resizing it with learned potentials"}, "values": {"filled_shells": {"Y 4d": {"electrons_per_atom": 2.4, "centre_eV": -2.92, "lower_mark_eV": -6.7, "upper_mark_eV": -0.6}, "Co 3d": {"electrons_per_atom": 8.1, "centre_eV": -2.21, "lower_mark_eV": -3.8, "upper_mark_eV": -1.2}, "Al 3p": {"electrons_per_atom": 2.2, "centre_eV": -4.48, "lower_mark_eV": -8.8, "upper_mark_eV": -1.3}}, "states_at_the_fermi_level_per_eV_per_atom": 0.32, "mean_states_per_eV_per_atom_in_ranges_from_the_fermi_level": {"−1.5 to 0 eV": 0.33, "−0.3 to 0 eV": 0.23, "0 to 0.3 eV": 0.36, "0 to 1.5 eV": 0.48}, "shares_at_the_fermi_level_percent": {"Al 3p": 40, "Co 3d": 23, "Y 4d": 16, "the rest": 21}, "states_at_the_fermi_level_per_eV_per_atom_of_its_element": {"Y 4d": 0.67, "Co 3d": 0.49, "Al 3p": 0.17}}, "ground_state": {"method": "r²SCAN", "program": "our DFT code", "energy_above_hull_meV_per_atom": 2, "magnetic_order": "none"}, "notes_on_the_results": {"notes": ["Within 1.5 eV of the Fermi level the density of states, per eV and atom and averaged over about 0.1 eV, is highest (0.71) at the lower end of that range. Within 1.5 eV of the Fermi level it is lowest (0.20) at −0.35 eV."]}, "run_times": {"this_property": ["Our DFT code, r²SCAN single point with density of states (26 atoms, 144 k-points, 800-point k-mesh for the density of states): 51 s on 16 vCPUs (AMD EPYC)."]}}